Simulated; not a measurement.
{"formula": "Mn3Pt", "space_group": "I4/mmm", "property": "altermagnetism and spin splitting", "method": {"name": "r²SCAN", "program": "dft", "known_error": "Its classing of a given order agreed with a second analysis for all 137 antiferromagnets in our tests, so it is as sure as the calculated order and structure."}, "notes": ["The values leave out spin–orbit coupling.", "The remaining notes are on the crystal's structure and ground state.", "r²SCAN can give a metal moments that are too large, or that the real one lacks, and can choose the wrong order.", "r²SCAN's large moments on Mn made several metals' volumes over 5% too large in our tests."], "caution": "The crystal's structure or ground state is in some doubt; see the notes after the results.", "values": {"is_altermagnet": false, "largest_spin_moment_within_a_sphere_μB": 3.9}, "measured": ["Measured on Mn3Pt (cubic, Pm-3m): ordered moment 3 μB (for Mn, 77 K).", "Measured on Mn3Pt (Pm-3m): ordered moment 3 μB (for Mn, 77 K, neutron powder diffraction).", "Measured on Mn3Pt (Cu3Au type, Pm-3m): ordered moment 3 μB (for Mn, 77 K, atomically ordered)."], "structure": {"cell": {"a": 3.914, "c": 7.632}, "sites": [["Mn", "2a", 0, 0, 0], ["Mn", "4d", 0, 0.5, 0.25], ["Pt", "2b", 0, 0, 0.5]], "relaxed_in": "r²SCAN", "starting_structure": "a calculated one from the Alexandria database"}, "ground_state": {"method": "r²SCAN", "program": "dft", "energy_above_hull_meV_per_atom": 0, "magnetic_order": "antiferromagnetic"}, "notes_on_the_results": {"notes": ["In the calculated order, spins are opposed in 3/4 of the Mn1–Mn2 pairs at 2.73 Å and in half of the Mn2–Mn2 pairs at 2.77 Å. An element's sites are numbered as they come in the structure. The real crystal's pattern can be another.", "It isn't an altermagnet, since a translation takes one spin's atoms to the other's, which makes the two spins' bands the same at every k-point. None of the orders that were searched is one.", "The remaining notes are on the crystal's structure and ground state.", "A non-collinear magnetic order, of which none was calculated, is likely to be lower.", "In its magnetic order, a distortion strains the crystal by up to 2.6% and shifts atoms by up to 0.05 Å, which is averaged out in the structure that is given."]}}